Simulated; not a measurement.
{"formula": "C4H6CoN14", "space_group": "P-1", "property": "surface energy and band edges", "of": {"face": "(0 1 -1)", "termination": "H, with 1.5 N (out of 2 N) at 0.46 Å, C (out of CHN) at 0.63 Å, half a plane of N at 1.20 Å, half a plane of N at 1.42 Å, half a plane of N at 1.54 Å, half a plane of CoH2 at 1.71 Å, half a plane of N at 1.79 Å, half a plane of N at 1.98 Å, half a plane of N at 2.19 Å, N at 2.35 Å, C at 2.45 Å, N at 2.62 Å, HN (out of CHN) at 2.76 Å, 0.5 N (out of 2 N) at 2.94 Å, H at 3.24 Å and 2 N at 3.49 Å beneath it as cut"}, "method": {"name": "r²SCAN+rVV10 on a slab", "program": "dft"}, "notes": ["The cut isn't flat, but goes round some atoms.", "The cut breaks 5.5 Co–N (2.08 to 2.11 Å) bonds per nm², for the two new faces together.", "The slab is bare and stoichiometric. A learned potential (PET-OMat) chose its cut and starting positions, from which r²SCAN+rVV10 relaxed it, with its middle held.", "The remaining notes are on the crystal's structure and ground state.", "r²SCAN makes azides too stable beside N₂. So an azide can seem stable though the real one would release energy by giving off N₂.", "Without a U, the gap in r²SCAN+rVV10 of a compound with moments on an open d shell can be several times too narrow.", "r²SCAN+rVV10 can choose the wrong magnetic order, or give one to a crystal that really has none."], "caution": "Some of these results are doubtful; see the notes after them.", "values": {"surface_energy_J_per_m2": null, "ionisation_energy_eV": null, "electron_affinity_eV": null}, "structure": {"cell": {"a": 6.559, "b": 8.867, "c": 9.338, "alpha": 76.11, "beta": 88.14, "gamma": 70.22}, "sites": [["Co", "1a", 0, 0, 0], ["Co", "1f", 0.5, 0, 0.5], ["C", "2i", 0.0121, 0.2311, 0.4286], ["C", "2i", 0.2302, 0.2465, 0.8798], ["C", "2i", 0.3284, 0.5225, 0.6618], ["C", "2i", 0.3891, 0.4772, 0.8261], ["N", "2i", 0.0446, 0.4731, 0.3527], ["N", "2i", 0.0974, 0.6088, 0.6267], ["N", "2i", 0.1135, 0.8897, 0.2203], ["N", "2i", 0.1347, 0.2679, 0.0977], ["N", "2i", 0.1367, 0.1836, 0.9944], ["N", "2i", 0.2189, 0.2126, 0.4418], ["N", "2i", 0.2225, 0.3788, 0.0491], ["N", "2i", 0.2333, 0.3651, 0.3935], ["N", "2i", 0.2634, 0.8897, 0.2853], ["N", "2i", 0.2957, 0.8674, 0.9184], ["N", "2i", 0.2824, 0.3678, 0.9118], ["N", "2i", 0.3167, 0.8821, 0.7909], ["N", "2i", 0.334, 0.8929, 0.6639], ["N", "2i", 0.4167, 0.8817, 0.3525], ["H", "2i", 0.0629, 0.8623, 0.5484], ["H", "2i", 0.2597, 0.2079, 0.7779], ["H", "2i", 0.3421, 0.5859, 0.8713], ["H", "2i", 0.3745, 0.4132, 0.6173], ["H", "2i", 0.4148, 0.6039, 0.6067], ["H", "2i", 0.4351, 0.5838, 0.1571]], "relaxed_in": "r²SCAN+rVV10", "starting_structure": "a measured one from the Crystallography Open Database", "slab": {"atoms": 300, "thickness_A": 16.2, "surface_cell": {"a": 13.12, "b": 14.33, "gamma": 76.9}}}, "ground_state": {"method": "r²SCAN+rVV10", "program": "dft", "energy_above_hull_meV_per_atom": 370, "magnetic_order": "antiferromagnetic"}, "notes_on_the_results": {"notes": ["More than 3.5 Å below the face, neighbouring atoms move 1.3 Å against each other as the slab relaxes, so it may no longer be a piece of this crystal. So its figures are unreliable, and none is given as a value.", "The remaining notes are on the crystal's structure and ground state.", "Its volume ends 5% smaller than in the measured structure from which it began."], "on_the_method": {"known_error": "None applies, since it gives no value."}}, "run_times": {"this_property": ["The learned potential PET-OMat, first guess at the structure, which DFT may not use (100 atoms): 59 s on 4 vCPUs (AMD EPYC).", "The learned potential PET-OMat, screening and relaxations of candidate slabs, 5 runs: from 11 s (at most 96 atoms) to 32 min (at most 200 atoms, 9 faces) on 16 vCPUs, summing to 57 min.", "r²SCAN+rVV10 relaxation in a fixed cell, 6 runs (spin-polarised, cell with vacuum): from 4.0 min (100 atoms, 4 k-points, 12 steps) to 35 min (300 atoms, 4 k-points, 16 steps) on 16 vCPUs (Intel Xeon), summing to 89 min.", "r²SCAN+rVV10 single point, 8 runs (spin-polarised): from 2.4 min (100 atoms, 48 k-points) to 16 min (200 atoms, 12 k-points, cell with vacuum) on 16 vCPUs (Intel Xeon), summing to 70 min.", "r²SCAN+rVV10 single point with band energies, 4 runs (spin-polarised): from 48 s (100 atoms, 8 k-points, bands at 1 k-point) to 31 min (300 atoms, 6 k-points, bands at 14 k-points, cell with vacuum) on 16 vCPUs (Intel Xeon), summing to 79 min.", "HSE06 single point with band energies (100 atoms, 8 k-points, bands at 2 k-points, spin-polarised): 3.5 min on 32 vCPUs (Intel Xeon).", "Together these used 81 vCPU-hours.", "These runs were for 3 cuts of its faces together."]}}